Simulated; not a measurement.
{"formula": "Zn2Ge3O8", "space_group": "C2/m", "property": "Seebeck coefficient against doping and temperature", "of": {"carriers": "holes"}, "method": {"name": "Boltzmann equation at a constant relaxation time, on r²SCAN's bands with spin–orbit coupling", "program": "The DFT code and BoltzTraP2 26.3.1", "known_error": "In our only tests with gaps over 1 eV in r²SCAN, on three oxides and TiCoSb, whose gaps reach 2.2 eV, it fell short of all 14 measured coefficients, typically by a third."}, "notes": ["BoltzTraP2 interpolated the bands from 242 k-points that symmetry leaves distinct, and misses further points near the edges by about 1 meV.", "Each mass is that of one parabolic band with as many holes and the same conductivity or Seebeck coefficient.", "While one sign of carrier conducts, the coefficient depends on how the relaxation time changes with energy, and not on its length. The second set of values has scattering in proportion to the density of states, which in doped crystals missed measurements by more, nearly always falling short, and sometimes had the wrong sign.", "The highest power factor is sought among the dopings of 10¹⁷ to 10²¹ per cm³ that give the coefficient the carriers' own sign, and leave the Fermi level within 0.5 eV of the gap.", "Doping only moves the Fermi level in the static crystal's bands, which is crude at 10²¹ per cm³. Phonon drag and polarons are left out, and whether the crystal can be so doped or so heated isn't calculated.", "The remaining notes are on the crystal's structure and ground state.", "The gap in r²SCAN is typically 20 to 30% too narrow, by our tests."], "caution": "Some of these results are doubtful; see the notes after them.", "values": {"net_doping_per_cm3": [1e+18, 1e+19, 1e+20, 1e+21], "seebeck_coefficient_microvolt_per_K": {"300 K": [657, 459, 263, 87], "600 K": [728, 530, 332, 141], "900 K": [768, 569, 371, 176]}, "seebeck_coefficient_with_scattering_by_density_of_states_microvolt_per_K": {"300 K": [616, 418, 227, 67], "600 K": [694, 496, 299, 109], "900 K": [732, 534, 335, 139]}, "seebeck_coefficient_by_axis_microvolt_per_K": {"best conducting": {"300 K": [654, 456, 260, 82], "600 K": [722, 523, 326, 133], "900 K": [758, 560, 362, 166]}, "second": {"300 K": [666, 468, 272, 96], "600 K": [742, 544, 346, 156], "900 K": [783, 584, 386, 192]}, "third": {"300 K": [627, 430, 239, 155], "600 K": [815, 618, 424, 249], "900 K": [872, 674, 476, 275]}}, "conductivity_over_relaxation_time_1e18_per_ohm_m_s": {"300 K": [0.014, 0.14, 1.4, 12], "600 K": [0.012, 0.12, 1.2, 11], "900 K": [0.0098, 0.098, 0.97, 8.8]}, "conductivity_over_relaxation_time_by_axis_1e18_per_ohm_m_s": {"best conducting": {"300 K": [0.032, 0.32, 3.1, 26], "600 K": [0.026, 0.26, 2.5, 22], "900 K": [0.02, 0.2, 2.0, 18]}, "second": {"300 K": [0.011, 0.11, 1.1, 10], "600 K": [0.0098, 0.098, 0.98, 9.3], "900 K": [0.0087, 0.087, 0.86, 8.1]}, "third": {"300 K": [0.00043, 0.0043, 0.039, 0.3], "600 K": [0.00044, 0.0044, 0.045, 0.51], "900 K": [0.00059, 0.0059, 0.06, 0.65]}}, "fermi_level_below_the_valence_band_top_eV": {"300 K": [-0.14, -0.08, -0.01, 0.08], "600 K": [-0.33, -0.21, -0.09, 0.06], "900 K": [-0.54, -0.36, -0.18, 0.02]}, "conductivity_mass_in_electron_masses": {"300 K": [2.0, 2.0, 2.0, 2.3], "600 K": [2.4, 2.4, 2.4, 2.7], "900 K": [2.9, 2.9, 2.9, 3.2]}, "seebeck_mass_in_electron_masses": {"300 K": [3.6, 3.5, 3.5, 3.0], "600 K": [3.1, 3.1, 3.1, 2.8], "900 K": [2.8, 2.8, 2.8, 2.6]}, "highest_power_factor_over_relaxation_time_1e10_W_per_m_K2_s": {"300 K": 12, "600 K": 22, "900 K": 27}, "doping_at_that_power_factor_per_cm3": {"300 K": 3e+20, "600 K": 7e+20, "900 K": 9e+20}, "seebeck_coefficient_at_that_power_factor_microvolt_per_K": {"300 K": 164, "600 K": 175, "900 K": 183}, "gap_of_these_bands_eV": 2.91}, "structure": {"cell": {"a": 9.794, "b": 5.693, "c": 4.926, "beta": 101.47}, "sites": [["Zn", "4i", 0.2929, 0, 0.9027], ["Ge", "2a", 0, 0, 0], ["Ge", "4h", 0, 0.2578, 0.5], ["O", "4i", 0.0993, 0, 0.3664], ["O", "4i", 0.3944, 0, 0.6006], ["O", "8j", 0.1137, 0.2261, 0.8645]], "relaxed_in": "r²SCAN", "starting_structure": "a calculated one from the Alexandria database"}, "ground_state": {"method": "r²SCAN", "program": "dft", "energy_above_hull_meV_per_atom": 34, "magnetic_order": "none"}, "notes_on_the_results": {"notes": ["The bands have a gap of 2.91 eV, against a gap of 2.91 eV without spin–orbit coupling.", "Within 0.3 eV of their top, the valence bands have maxima at the zone-boundary point k = (0, 0, 0.5) (one valley). Here k is in the reciprocal axes of the conventional cell. Valleys with a barrier of under 15 meV between them count as one.", "The values without an axis are for grains of all orientations side by side. In so low a symmetry the axes are the conductivity's principal ones, which are found anew at each doping and temperature. It can conduct under 5% as well along the third as it does at best, so the coefficient there is of little use.", "The remaining notes are on the crystal's structure and ground state.", "Another structure of this formula, one from the Materials Project in space group P4_332, lies 28 meV per atom below the crystal."]}, "run_times": {"this_property": ["r²SCAN+SOC single point with band energies, 3 runs (13 atoms, 64 k-points): from 17 s (bands at 42 k-points) to 21 s (bands at 146 k-points) on 16 vCPUs (AMD EPYC), summing to 56 s.", "BoltzTraP2, band interpolation and Boltzmann transport (13 atoms, 7 bands, 242 irreducible k-points): 5 s on 4 vCPUs (AMD EPYC).", "BoltzTraP2, band interpolation and search for valleys (13 atoms, 7 bands, 242 irreducible k-points): 3 s on 4 vCPUs (AMD EPYC).", "Together these used 15 vCPU-minutes."]}}